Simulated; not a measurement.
{"formula": "AgCrSnS4", "space_group": "Imma", "property": "altermagnetism and spin splitting", "method": {"name": "r²SCAN", "program": "dft", "known_error": "Its classing of a given order agreed with a second analysis for all 137 antiferromagnets in our tests, so it is as sure as the calculated order and structure."}, "notes": ["The values leave out spin–orbit coupling.", "The remaining notes are on the crystal's structure and ground state.", "r²SCAN can choose the wrong magnetic order, or give one to a crystal that really has none."], "caution": "The crystal's structure or ground state is in some doubt; see the notes after the results.", "values": {"is_altermagnet": false, "largest_spin_moment_within_a_sphere_μB": 2.76, "best_other_order_less_best_altermagnet_meV_per_magnetic_atom": -29}, "structure": {"cell": {"a": 7.307, "b": 7.547, "c": 10.439}, "sites": [["Ag", "4e", 0, 0.25, 0.6419], ["Cr", "4c", 0.25, 0.25, 0.25], ["Sn", "4a", 0, 0, 0], ["S", "8h", 0, 0.0354, 0.2434], ["S", "8i", 0.2403, 0.25, 0.0166]], "relaxed_in": "r²SCAN", "starting_structure": "a calculated one from the Materials Project"}, "ground_state": {"method": "r²SCAN", "program": "dft", "energy_above_hull_meV_per_atom": 0, "magnetic_order": "antiferromagnetic"}, "notes_on_the_results": {"notes": ["In the calculated order, spins are parallel out to 3.65 Å, and opposed in all of the Cr–Cr pairs at 6.44 Å and in none at 7.31 Å. The real crystal's pattern can be another.", "It isn't an altermagnet, since a translation takes one spin's atoms to the other's, which makes the two spins' bands the same at every k-point. Of the orders that were searched, the best altermagnet lies 29 meV per Cr higher. That compares the best order of each sort on the structure and k-points of the search's rougher runs, and so leaves out what each gains by relaxing.", "The remaining notes are on the crystal's structure and ground state.", "Without a U, the gap in r²SCAN of a compound with moments on an open d shell can be several times too narrow."]}}